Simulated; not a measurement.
{"formula": "Sr2CuF8", "space_group": "C2/m", "property": "phonon spectrum", "method": {"name": "harmonic phonons by finite displacements in r²SCAN", "program": "Our DFT code for the forces and phonopy 4.13 for the interpolation, with our own scripts for the force constants and sums", "known_error": "In our tests of r²SCAN, 11 of 136 crystals with a measured structure had an imaginary mode, and in 7 crystals whose lowest mode was at 20i to 73i cm⁻¹, VASP's lay within 9 cm⁻¹ of it."}, "notes": ["The force constants are from frozen waves at 6 distinct wavevectors, on a superlattice that is at least 8 Å across.", "The electrons are smeared by 0.15 eV, which weakens any anomaly that comes from the Fermi surface.", "The zone's boundary is listed only where a wave doubles the cell.", "The k-points can move a metal's low modes far: in our tests a denser mesh raised one by half in one metal, and made a large imaginary one real in another.", "The spectrum is that of this magnetic state, and weak moments that the real metal lacks could hide an instability.", "The dispersion's lines are in the reciprocal axes of the conventional cell, and run from Γ up to the wave that doubles the primitive cell. A point with * is interpolated, which is least sure for the lowest branches, and can make a real mode imaginary. On a superlattice under 10 Å across, a low mode with * can be off by half or more, as one was in our test of HfVGe.", "A negative frequency is an imaginary one.", "Wavevectors q are in the reciprocal axes of the conventional cell.", "The remaining notes are on the crystal's structure and ground state.", "Without a U, r²SCAN can turn an insulating oxide or halide with moments into a metal.", "r²SCAN can give a metal moments that are too large, or that the real one lacks, and can choose the wrong order."], "caution": "Some of these results are doubtful; see the notes after them.", "values": {"has_imaginary_modes": true, "most_imaginary_frequency_cm-1": -129, "most_imaginary_at": "q = (1/2, 1/2, 0)", "highest_frequency_cm-1": 670, "optical_frequencies_at_gamma_cm-1": [-55, -28, 36, 59, 77, 78, 88, 96, 102, 105, 115, 119, 121, 123, 132, 142, 148, 149, 159, 170, 176, 179, 180, 184, 198, 198, 207, 213, 219, 222, 233, 235, 238, 238, 248, 249, 264, 264, 269, 272, 274, 282, 288, 289, 296, 302, 314, 318, 322, 325, 344, 368, 373, 378, 453, 473, 502, 523, 546, 627, 629, 658, 661], "frequencies_at_zone_boundary_cm-1": {"q = (1/2, 1/2, 0)": [-129, -103, -77, 70, 74, 75, 86, 92, 99, 100, 107, 112, 120, 124, 133, 137, 138, 149, 154, 154, 157, 161, 164, 168, 174, 175, 182, 182, 190, 192, 199, 203, 206, 213, 213, 226, 229, 241, 245, 249, 251, 255, 258, 270, 284, 305, 312, 315, 324, 325, 328, 329, 334, 344, 346, 356, 369, 454, 473, 497, 527, 546, 625, 629, 648, 656], "q = (1/2, 1/2, 1/2)": [-117, -115, -42, 69, 74, 85, 89, 93, 98, 102, 111, 114, 119, 123, 126, 139, 140, 144, 145, 155, 158, 162, 163, 165, 172, 174, 176, 179, 185, 195, 201, 206, 207, 209, 219, 227, 228, 242, 244, 246, 251, 254, 266, 272, 279, 304, 312, 312, 325, 328, 330, 335, 335, 339, 352, 352, 364, 454, 481, 488, 533, 539, 629, 634, 648, 650], "q = (1, 0, 0)": [-53, -34, 33, 56, 65, 67, 69, 70, 73, 74, 80, 86, 102, 109, 111, 128, 129, 133, 143, 147, 151, 161, 168, 173, 176, 179, 186, 192, 197, 205, 209, 220, 226, 231, 233, 236, 239, 240, 249, 263, 264, 266, 270, 282, 283, 289, 290, 294, 304, 322, 324, 325, 325, 345, 368, 373, 378, 453, 472, 501, 524, 547, 628, 631, 657, 670], "q = (0, 0, 1/2)": [-27, -5, 39, 44, 44, 47, 74, 75, 77, 99, 100, 100, 104, 106, 109, 120, 123, 126, 138, 143, 151, 159, 165, 176, 178, 178, 187, 192, 197, 202, 219, 220, 231, 232, 234, 237, 239, 248, 254, 262, 264, 268, 269, 280, 282, 284, 288, 297, 307, 312, 318, 323, 323, 352, 361, 375, 377, 452, 483, 491, 531, 536, 635, 636, 655, 656], "q = (1, 0, 1/2)": [3, 19, 34, 35, 44, 48, 78, 82, 83, 88, 94, 97, 101, 112, 116, 118, 124, 133, 140, 150, 151, 152, 152, 173, 175, 181, 183, 195, 196, 199, 219, 221, 221, 227, 236, 237, 238, 249, 251, 257, 263, 265, 266, 282, 284, 288, 293, 294, 311, 317, 323, 323, 327, 350, 361, 375, 377, 452, 482, 489, 532, 536, 638, 643, 654, 657]}, "dispersion_cm-1": {"(ζ, 0, 0)": {"ζ = 0": [-55, -28, 0, 0, 0, 36, 59, 77, 78, 88, 96, 102, 105, 115, 119, 121, 123, 132, 142, 148, 149, 159, 170, 176, 179, 180, 184, 198, 198, 207, 213, 219, 222, 233, 235, 238, 238, 247, 249, 264, 264, 269, 272, 274, 281, 288, 289, 296, 302, 314, 318, 322, 325, 344, 368, 373, 378, 453, 473, 502, 523, 546, 627, 629, 658, 661], "ζ = 1/2*": [-54, -31, 32, 38, 39, 44, 57, 68, 85, 93, 93, 96, 102, 103, 118, 122, 129, 132, 144, 148, 149, 158, 170, 176, 176, 180, 185, 196, 198, 207, 210, 220, 223, 228, 234, 239, 239, 245, 249, 261, 264, 267, 272, 280, 282, 289, 291, 294, 305, 317, 322, 322, 325, 345, 368, 373, 378, 453, 473, 501, 523, 546, 627, 630, 657, 666], "ζ = 1": [-53, -34, 33, 56, 65, 67, 69, 70, 73, 74, 80, 86, 102, 109, 111, 128, 129, 133, 143, 147, 151, 161, 168, 173, 176, 179, 186, 192, 197, 205, 209, 220, 226, 231, 233, 236, 239, 240, 249, 263, 264, 266, 270, 282, 283, 289, 290, 294, 304, 322, 324, 325, 325, 345, 368, 373, 378, 453, 472, 501, 524, 547, 628, 631, 657, 670]}, "(0, ζ, 0)": {"ζ = 0": [-55, -28, 0, 0, 0, 36, 59, 77, 78, 88, 96, 102, 105, 115, 119, 121, 123, 132, 142, 148, 149, 159, 170, 176, 179, 180, 184, 198, 198, 207, 213, 219, 222, 233, 235, 238, 238, 247, 249, 264, 264, 269, 272, 274, 281, 288, 289, 296, 302, 314, 318, 322, 325, 344, 368, 373, 378, 453, 473, 502, 523, 546, 627, 629, 658, 661], "ζ = 1/2*": [-129, -103, -77, 68, 74, 76, 85, 93, 97, 102, 109, 111, 118, 130, 133, 137, 141, 145, 147, 152, 160, 163, 163, 167, 175, 179, 181, 182, 189, 192, 200, 204, 207, 208, 217, 225, 230, 242, 244, 247, 250, 255, 260, 266, 292, 302, 309, 318, 321, 324, 328, 329, 335, 344, 350, 352, 370, 454, 473, 497, 527, 546, 625, 629, 648, 656], "ζ = 1": [-53, -34, 33, 56, 65, 67, 69, 70, 73, 74, 80, 86, 102, 109, 111, 128, 129, 133, 143, 147, 151, 161, 168, 173, 176, 179, 186, 192, 197, 205, 209, 220, 226, 231, 233, 236, 239, 240, 249, 263, 264, 266, 270, 282, 283, 289, 290, 294, 304, 322, 324, 325, 325, 345, 368, 373, 378, 453, 472, 501, 524, 547, 628, 631, 657, 670]}, "(0, 0, ζ)": {"ζ = 0": [-55, -28, 0, 0, 0, 36, 59, 77, 78, 88, 96, 102, 105, 115, 119, 121, 123, 132, 142, 148, 149, 159, 170, 176, 179, 180, 184, 198, 198, 207, 213, 219, 222, 233, 235, 238, 238, 247, 249, 264, 264, 269, 272, 274, 281, 288, 289, 296, 302, 314, 318, 322, 325, 344, 368, 373, 378, 453, 473, 502, 523, 546, 627, 629, 658, 661], "ζ = 1/4*": [-28, -27, -8, 25, 40, 42, 62, 73, 81, 86, 99, 104, 106, 112, 116, 122, 122, 130, 140, 142, 152, 158, 168, 176, 179, 181, 185, 192, 198, 203, 217, 219, 227, 232, 233, 238, 240, 247, 252, 262, 264, 269, 272, 275, 282, 287, 289, 296, 305, 313, 318, 322, 325, 347, 365, 374, 378, 452, 477, 498, 525, 542, 631, 632, 656, 659], "ζ = 1/2": [-27, -5, 39, 44, 44, 47, 74, 75, 77, 99, 100, 100, 104, 106, 109, 120, 123, 126, 138, 143, 151, 159, 165, 176, 178, 178, 187, 192, 197, 202, 219, 220, 231, 232, 234, 237, 239, 248, 254, 262, 264, 268, 269, 280, 282, 284, 288, 297, 307, 312, 318, 323, 323, 352, 361, 375, 377, 452, 483, 491, 531, 536, 635, 636, 655, 656]}}, "density_of_states": {"bin_width_cm-1": 40, "percent_of_modes": [1, 5, 11, 12, 12, 11, 11, 8, 9, 3, 0, 3, 2, 3, 0, 3, 3], "percent_imaginary": 3.7}, "mean_frequency_cm-1": null, "zero_point_energy_meV_per_atom": null, "vibrational_entropy_J_per_K_mol_atoms": null, "isochoric_heat_capacity_J_per_K_mol_atoms": null}, "structure": {"cell": {"a": 13.956, "b": 4.323, "c": 9.891, "beta": 110.67}, "sites": [["Sr", "4i", 0.1605, 0, 0.0772], ["Sr", "4i", 0.1737, 0, 0.5925], ["Cu", "4i", 0.4932, 0, 0.7538], ["F", "4i", 0.0005, 0, 0.4022], ["F", "4i", 0.0059, 0, 0.1657], ["F", "4i", 0.2294, 0, 0.3622], ["F", "4i", 0.2291, 0, 0.874], ["F", "4i", 0.3849, 0, 0.8084], ["F", "4i", 0.3984, 0, 0.3007], ["F", "4i", 0.3998, 0, 0.5771], ["F", "4i", 0.4169, 0, 0.0676]], "relaxed_in": "r²SCAN", "starting_structure": "a calculated one from the Alexandria database"}, "ground_state": {"method": "r²SCAN", "program": "our DFT code", "energy_above_hull_meV_per_atom": 70, "magnetic_order": "ferromagnetic", "kind_of_order_is_decided_in_this_method": false}, "notes_on_the_results": {"notes": ["The imaginary modes weren't calculated again with more k-points, although too few can make one where the bands are steep.", "There are imaginary modes at 5 of the 6 wavevectors that were calculated. The lowest calculated mode is 129i cm⁻¹ at q = (1/2, 1/2, 0). It has 70% of its kinetic energy on F and 30% on Cu. F moves furthest. So in r²SCAN the crystal would distort at 0 K, but that functional can invent such a mode in a magnetic metal. In our test it gave a stable ferromagnet (hcp Co) a mode of about 250i cm⁻¹ in two codes, where PBEsol has a real one at 266 cm⁻¹.", "The sums over the modes don't count as values, since they need every mode to be real. With every imaginary mode, which is 3.7% of all, taken as a real one of the same size, the sums over the zone give a mean frequency of 248 cm⁻¹, a zero-point energy of 46.1 meV per atom, and at 298 K an entropy of 27.4 and a heat capacity of 21.6 J/(K·mol of atoms). The lowest gap in the spectrum runs from 378 to 452 cm⁻¹.", "It's calculated as a metal, without LO–TO splitting, so if the real crystal has a gap, the top of each band of modes may be too low.", "The forces are those of its calculated ferromagnetic order at 0 K.", "The remaining notes are on the crystal's structure and ground state.", "The crystal's relaxation began in space group Immm with 11 atoms in the primitive cell, and didn't keep that symmetry.", "The magnetic order is undecided, since the lowest states are too close to rank with confidence.", "The ground state's Fermi level lies about 0.3 eV below a gap of about 0.5 eV, with 1 hole between them for every 22 atoms."]}, "run_times": {"this_property": ["Our DFT code, r²SCAN single point, 179 runs (spin-polarised): from 28 s (22 atoms, 168 k-points) to 5.3 min (44 atoms, 84 k-points) on 16 vCPUs, summing to 5.0 h.", "phonopy, phonon spectrum and thermal properties from given force constants (22 atoms): 3 s on 4 vCPUs (AMD EPYC).", "phonopy, phonon density of states from given force constants (22 atoms): 2 s on 4 vCPUs (AMD EPYC).", "phonopy, phonon dispersion from given force constants (22 atoms): 2 s on 4 vCPUs (AMD EPYC).", "Together these used 80 vCPU-hours."]}}